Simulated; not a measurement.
{"series": "the passivants of one O vacancy (at O175, a vacancy of O) in a stack of amorphous Al₂O₃ on amorphous SiO₂, by the passivant", "what_changes": "the passivant", "about": "These values are gathered from the members' own records, and the series may have further members that aren't given here. A pair of members is compared in the methods that have both. The methods disagree on it if two put it in opposite orders, each by more than any stated margin, and it's otherwise too close to tell if one is within that margin. Signs are counted likewise. A percentage is null where the mean size is within the margin. Agreement between methods doesn't show that they're right.", "quantities": [{"quantity": "the binding energy against the free atoms or radicals, in eV, with the Fermi level at mid-gap in amorphous Al₂O₃", "methods_and_checks": ["Plane-wave PAW DFT, with waves that fade out about a cutoff of 510 eV and end at 561, the one k-point (¼, ¼, ¼) and 0.01 eV of Gaussian smearing. The meta-GGA r²SCAN and the screened hybrid HSE06 each relaxed all the atoms, at a fixed lattice. The learned potential PET-MAD proposed the forms. Each defect is in its lowest held charge, and a group such as OH is whole unless a note says otherwise. A layer's band edges are calculated apart, in the same functional on a k-mesh, and lined up by the potential at its inner atoms. They are the bulk material's, and lack a thin layer's confinement, though a monolayer's are those of the lone sheet. A crystal's have r²SCAN's shift from spin–orbit coupling, which nothing else has, and a glass's lie in the tails of its bands. Against 10 measured activation energies of H₂'s reaction with dangling bonds and of the H's loss, with zero-point terms, HSE06 was 0.35 eV off on average (16% of their size). That missed our marks, but beat predicting no change between like cases. The others' mean misses were: HISS 0.36 eV (17%), r²SCAN 0.39 eV (18%). At the Si and Ge of a channel, its barriers counted from H₂ in the gas were on average 0.33 eV too low (21%), and its energies to free an H atom 0.48 eV too high (18%). Some of the measured barriers count from H₂ dissolved in the oxide, which could move that first error by 0.1 eV (6%) either way. Those are all in Si, SiGe, SiC or SiO₂, and no other material's, passivant's or step's energy was checked. r²SCAN's anharmonic X–H stretches were on average 2.6% from 12 measured ones, some of them on free surfaces. That failed our check, as it did no better between like cases than predicting no change. Against 10 measured levels of dangling bonds at Si and SiC under SiO₂, HSE06 was 0.58 eV off on average (28% of the gap). That failed our check, as it did no better between like cases than predicting no change. On Si its +1/0 levels were on average 0.31 eV too low (28%), and its 0/−1 levels 0.13 eV too high (12%). On SiC those of a C adatom over a second-layer C, which may not be the measured centre, were 2.01 eV too high (62%). Against 46 measured levels of main-group defects in bulk crystals, placed in the middle of such stacks' channels, HSE06 gave a value for 43, and was 0.13 eV off on average (7% of the gap). That missed our marks, but beat predicting no change between like cases. Against 24 measured levels of transition metals placed likewise, HSE06 was 0.18 eV off on average (13% of the gap). That passed our check. Against 9 measured levels in insulators, which are less surely assigned, HSE06 gave a value for 7, and was 0.54 eV off on average (8% of the insulator's calculated gap), mostly too low. That missed our marks, but beat predicting no change between like cases. Against 36 measured valence offsets at insulators, HSE06 was 0.73 eV off on average (36% of their size), mostly too low. That missed our marks, but beat predicting no change between like cases. HSE06's isotropic hyperfine couplings were a median of 22% from 9 measured ones. That missed our marks, but beat predicting no change between like cases."], "members": [{"member": "2 H", "note": "At mid-gap HSE06 has the charge +2 when bare, and +2 with the passivant. In HSE06's charge +4 the passivant has left the vacancy's neighbours, and bonds only to O191 and O167. That charge's energies and levels are those of the open vacancy with the passivant beside it. In HSE06's charge +3 the passivant has left the vacancy's neighbours, and bonds only to O191, O81 and O167. That charge's energies and levels are those of the open vacancy with the passivant beside it. In HSE06's charge +1 the added atoms are a molecule, H₂, with no bond to the stack. So they don't passivate it, and their binding energy is that molecule's own bond, less the cost of its place there. This site's other passivants may count from the higher form, so their energies needn't compare with these. Bare: In HSE06 these atoms have left their sites in the clean stack, by up to 1.9 Å: in charge +2 and +1, Al16 and O73. The energies and levels of such a charge include that rearrangement. Bare: In charge 0 the atoms ended in different forms in HSE06 and r²SCAN, so part of their difference is one of structure. Bare: In HSE06's charge +2 and +1 the stack has rebonded well beyond the defect, and an atom over 5 Å away has moved by over 1 Å. Its energy and levels include that rearrangement. With the passivant: In HSE06 these atoms have left their sites in the clean stack, by up to 2.0 Å: in charge +4 and +2, Al16 and O73; in charge +3, O73. The energies and levels of such a charge include that rearrangement. With the passivant: In HSE06's charge +4, +3 and +2 the stack has rebonded well beyond the defect, and an atom over 5 Å away has moved by over 1 Å. Its energy and levels include that rearrangement. With the passivant: In HSE06 the far atoms' potential fits the model of charge +4 and +3 poorly, so its correction is less sure.", "HSE06": 4.47, "HISS": 4.46, "r²SCAN": 4.56}, {"member": "F", "note": "At mid-gap HSE06 has the charge +2 when bare, and +1 with the passivant. Bare: In r²SCAN charge +2 lies 0.46 eV lower, by its relaxation alone, once the defect has moved to a site nearby, which isn't counted here. Bare: In HSE06 these atoms have left their sites in the clean stack, by up to 1.8 Å: in charge +2 and +1, O73. The energies and levels of such a charge include that rearrangement. Bare: In HSE06's charge +2 and +1 the stack has rebonded well beyond the defect, and an atom over 5 Å away has moved by over 1 Å. Its energy and levels include that rearrangement. With the passivant: In HSE06 these atoms have left their sites in the clean stack, by up to 1.7 Å: in charge +1, O188. The energies and levels of such a charge include that rearrangement."}, {"member": "H", "note": "At mid-gap HSE06 has the charge +2 when bare, and +3 with the passivant. In HSE06's charge +3 the passivant has left the vacancy's neighbours, and bonds only to O191 and O81. That charge's energies and levels are those of the open vacancy with the passivant beside it. This site's other passivants may count from the higher form, so their energies needn't compare with these. Bare: In r²SCAN charge +2 lies 0.18 eV lower, by its relaxation alone, once the defect has moved to a site nearby, which isn't counted here. Bare: In HSE06 these atoms have left their sites in the clean stack, by up to 1.8 Å: in charge +2, +1 and 0, O73. The energies and levels of such a charge include that rearrangement. Bare: In HSE06's charge +2, +1 and 0 the stack has rebonded well beyond the defect, and an atom over 5 Å away has moved by over 1 Å. Its energy and levels include that rearrangement. With the passivant: In HSE06 these atoms have left their sites in the clean stack, by up to 2.9 Å: in charge +3, O73; in charge +1, H236 and O73. The energies and levels of such a charge include that rearrangement. With the passivant: In HSE06's charge +3 and +1 the stack has rebonded well beyond the defect, and an atom over 5 Å away has moved by over 1 Å. Its energy and levels include that rearrangement. With the passivant: In HSE06 the far atoms' potential fits the model of charge +3 poorly, so its correction is less sure. "}]}, {"quantity": "the energy that passivation takes up, in eV, with atoms exchanged with their elements and the Fermi level at mid-gap in amorphous Al₂O₃", "methods_and_checks": ["Plane-wave PAW DFT, with waves that fade out about a cutoff of 510 eV and end at 561, the one k-point (¼, ¼, ¼) and 0.01 eV of Gaussian smearing. The meta-GGA r²SCAN and the screened hybrid HSE06 each relaxed all the atoms, at a fixed lattice. The learned potential PET-MAD proposed the forms. Each defect is in its lowest held charge, and a group such as OH is whole unless a note says otherwise. A layer's band edges are calculated apart, in the same functional on a k-mesh, and lined up by the potential at its inner atoms. They are the bulk material's, and lack a thin layer's confinement, though a monolayer's are those of the lone sheet. A crystal's have r²SCAN's shift from spin–orbit coupling, which nothing else has, and a glass's lie in the tails of its bands. Against 10 measured activation energies of H₂'s reaction with dangling bonds and of the H's loss, with zero-point terms, HSE06 was 0.35 eV off on average (16% of their size). That missed our marks, but beat predicting no change between like cases. The others' mean misses were: HISS 0.36 eV (17%), r²SCAN 0.39 eV (18%). At the Si and Ge of a channel, its barriers counted from H₂ in the gas were on average 0.33 eV too low (21%), and its energies to free an H atom 0.48 eV too high (18%). Some of the measured barriers count from H₂ dissolved in the oxide, which could move that first error by 0.1 eV (6%) either way. Those are all in Si, SiGe, SiC or SiO₂, and no other material's, passivant's or step's energy was checked. r²SCAN's anharmonic X–H stretches were on average 2.6% from 12 measured ones, some of them on free surfaces. That failed our check, as it did no better between like cases than predicting no change. Against 10 measured levels of dangling bonds at Si and SiC under SiO₂, HSE06 was 0.58 eV off on average (28% of the gap). That failed our check, as it did no better between like cases than predicting no change. On Si its +1/0 levels were on average 0.31 eV too low (28%), and its 0/−1 levels 0.13 eV too high (12%). On SiC those of a C adatom over a second-layer C, which may not be the measured centre, were 2.01 eV too high (62%). Against 46 measured levels of main-group defects in bulk crystals, placed in the middle of such stacks' channels, HSE06 gave a value for 43, and was 0.13 eV off on average (7% of the gap). That missed our marks, but beat predicting no change between like cases. Against 24 measured levels of transition metals placed likewise, HSE06 was 0.18 eV off on average (13% of the gap). That passed our check. Against 9 measured levels in insulators, which are less surely assigned, HSE06 gave a value for 7, and was 0.54 eV off on average (8% of the insulator's calculated gap), mostly too low. That missed our marks, but beat predicting no change between like cases. Against 36 measured valence offsets at insulators, HSE06 was 0.73 eV off on average (36% of their size), mostly too low. That missed our marks, but beat predicting no change between like cases. HSE06's isotropic hyperfine couplings were a median of 22% from 9 measured ones. That missed our marks, but beat predicting no change between like cases."], "members": [{"member": "2 H", "note": "At mid-gap HSE06 has the charge +2 when bare, and +2 with the passivant. In HSE06's charge +4 the passivant has left the vacancy's neighbours, and bonds only to O191 and O167. That charge's energies and levels are those of the open vacancy with the passivant beside it. In HSE06's charge +3 the passivant has left the vacancy's neighbours, and bonds only to O191, O81 and O167. That charge's energies and levels are those of the open vacancy with the passivant beside it. In HSE06's charge +1 the added atoms are a molecule, H₂, with no bond to the stack. So they don't passivate it, and their binding energy is that molecule's own bond, less the cost of its place there. This site's other passivants may count from the higher form, so their energies needn't compare with these. Bare: In HSE06 these atoms have left their sites in the clean stack, by up to 1.9 Å: in charge +2 and +1, Al16 and O73. The energies and levels of such a charge include that rearrangement. Bare: In charge 0 the atoms ended in different forms in HSE06 and r²SCAN, so part of their difference is one of structure. Bare: In HSE06's charge +2 and +1 the stack has rebonded well beyond the defect, and an atom over 5 Å away has moved by over 1 Å. Its energy and levels include that rearrangement. With the passivant: In HSE06 these atoms have left their sites in the clean stack, by up to 2.0 Å: in charge +4 and +2, Al16 and O73; in charge +3, O73. The energies and levels of such a charge include that rearrangement. With the passivant: In HSE06's charge +4, +3 and +2 the stack has rebonded well beyond the defect, and an atom over 5 Å away has moved by over 1 Å. Its energy and levels include that rearrangement. With the passivant: In HSE06 the far atoms' potential fits the model of charge +4 and +3 poorly, so its correction is less sure.", "HSE06": 0.06, "HISS": 0.07, "r²SCAN": 0.1}, {"member": "F", "note": "At mid-gap HSE06 has the charge +2 when bare, and +1 with the passivant. Bare: In r²SCAN charge +2 lies 0.46 eV lower, by its relaxation alone, once the defect has moved to a site nearby, which isn't counted here. Bare: In HSE06 these atoms have left their sites in the clean stack, by up to 1.8 Å: in charge +2 and +1, O73. The energies and levels of such a charge include that rearrangement. Bare: In HSE06's charge +2 and +1 the stack has rebonded well beyond the defect, and an atom over 5 Å away has moved by over 1 Å. Its energy and levels include that rearrangement. With the passivant: In HSE06 these atoms have left their sites in the clean stack, by up to 1.7 Å: in charge +1, O188. The energies and levels of such a charge include that rearrangement."}, {"member": "H", "note": "At mid-gap HSE06 has the charge +2 when bare, and +3 with the passivant. In HSE06's charge +3 the passivant has left the vacancy's neighbours, and bonds only to O191 and O81. That charge's energies and levels are those of the open vacancy with the passivant beside it. This site's other passivants may count from the higher form, so their energies needn't compare with these. Bare: In r²SCAN charge +2 lies 0.18 eV lower, by its relaxation alone, once the defect has moved to a site nearby, which isn't counted here. Bare: In HSE06 these atoms have left their sites in the clean stack, by up to 1.8 Å: in charge +2, +1 and 0, O73. The energies and levels of such a charge include that rearrangement. Bare: In HSE06's charge +2, +1 and 0 the stack has rebonded well beyond the defect, and an atom over 5 Å away has moved by over 1 Å. Its energy and levels include that rearrangement. With the passivant: In HSE06 these atoms have left their sites in the clean stack, by up to 2.9 Å: in charge +3, O73; in charge +1, H236 and O73. The energies and levels of such a charge include that rearrangement. With the passivant: In HSE06's charge +3 and +1 the stack has rebonded well beyond the defect, and an atom over 5 Å away has moved by over 1 Å. Its energy and levels include that rearrangement. With the passivant: In HSE06 the far atoms' potential fits the model of charge +3 poorly, so its correction is less sure. ", "r²SCAN": -0.3}]}, {"quantity": "the level +1/0 with the passivant, in eV over the valence edge of amorphous Al₂O₃", "methods_and_checks": ["Plane-wave PAW DFT, with waves that fade out about a cutoff of 510 eV and end at 561, the one k-point (¼, ¼, ¼) and 0.01 eV of Gaussian smearing. The meta-GGA r²SCAN and the screened hybrid HSE06 each relaxed all the atoms, at a fixed lattice. The learned potential PET-MAD proposed the forms. Each defect is in its lowest held charge, and a group such as OH is whole unless a note says otherwise. A layer's band edges are calculated apart, in the same functional on a k-mesh, and lined up by the potential at its inner atoms. They are the bulk material's, and lack a thin layer's confinement, though a monolayer's are those of the lone sheet. A crystal's have r²SCAN's shift from spin–orbit coupling, which nothing else has, and a glass's lie in the tails of its bands. Against 10 measured activation energies of H₂'s reaction with dangling bonds and of the H's loss, with zero-point terms, HSE06 was 0.35 eV off on average (16% of their size). That missed our marks, but beat predicting no change between like cases. The others' mean misses were: HISS 0.36 eV (17%), r²SCAN 0.39 eV (18%). At the Si and Ge of a channel, its barriers counted from H₂ in the gas were on average 0.33 eV too low (21%), and its energies to free an H atom 0.48 eV too high (18%). Some of the measured barriers count from H₂ dissolved in the oxide, which could move that first error by 0.1 eV (6%) either way. Those are all in Si, SiGe, SiC or SiO₂, and no other material's, passivant's or step's energy was checked. r²SCAN's anharmonic X–H stretches were on average 2.6% from 12 measured ones, some of them on free surfaces. That failed our check, as it did no better between like cases than predicting no change. Against 10 measured levels of dangling bonds at Si and SiC under SiO₂, HSE06 was 0.58 eV off on average (28% of the gap). That failed our check, as it did no better between like cases than predicting no change. On Si its +1/0 levels were on average 0.31 eV too low (28%), and its 0/−1 levels 0.13 eV too high (12%). On SiC those of a C adatom over a second-layer C, which may not be the measured centre, were 2.01 eV too high (62%). Against 46 measured levels of main-group defects in bulk crystals, placed in the middle of such stacks' channels, HSE06 gave a value for 43, and was 0.13 eV off on average (7% of the gap). That missed our marks, but beat predicting no change between like cases. Against 24 measured levels of transition metals placed likewise, HSE06 was 0.18 eV off on average (13% of the gap). That passed our check. Against 9 measured levels in insulators, which are less surely assigned, HSE06 gave a value for 7, and was 0.54 eV off on average (8% of the insulator's calculated gap), mostly too low. That missed our marks, but beat predicting no change between like cases. Against 36 measured valence offsets at insulators, HSE06 was 0.73 eV off on average (36% of their size), mostly too low. That missed our marks, but beat predicting no change between like cases. HSE06's isotropic hyperfine couplings were a median of 22% from 9 measured ones. That missed our marks, but beat predicting no change between like cases."], "members": [{"member": "2 H", "note": "In HSE06 these two charges are never the lowest together. In HSE06's charge +4 the passivant has left the vacancy's neighbours, and bonds only to O191 and O167. That charge's energies and levels are those of the open vacancy with the passivant beside it. In HSE06's charge +3 the passivant has left the vacancy's neighbours, and bonds only to O191, O81 and O167. That charge's energies and levels are those of the open vacancy with the passivant beside it. In HSE06's charge +1 the added atoms are a molecule, H₂, with no bond to the stack. So they don't passivate it, and their binding energy is that molecule's own bond, less the cost of its place there. This site's other passivants may count from the higher form, so their energies needn't compare with these. Bare: In HSE06 these atoms have left their sites in the clean stack, by up to 1.9 Å: in charge +2 and +1, Al16 and O73. The energies and levels of such a charge include that rearrangement. Bare: In charge 0 the atoms ended in different forms in HSE06 and r²SCAN, so part of their difference is one of structure. Bare: In HSE06's charge +2 and +1 the stack has rebonded well beyond the defect, and an atom over 5 Å away has moved by over 1 Å. Its energy and levels include that rearrangement. With the passivant: In HSE06 these atoms have left their sites in the clean stack, by up to 2.0 Å: in charge +4 and +2, Al16 and O73; in charge +3, O73. The energies and levels of such a charge include that rearrangement. With the passivant: In HSE06's charge +4, +3 and +2 the stack has rebonded well beyond the defect, and an atom over 5 Å away has moved by over 1 Å. Its energy and levels include that rearrangement. With the passivant: In HSE06 the far atoms' potential fits the model of charge +4 and +3 poorly, so its correction is less sure.", "HSE06": 1.72, "HISS": 2.36, "TASK": 0.81, "r²SCAN": 0.84}, {"member": "F", "note": "In HSE06 these two charges are never the lowest together. Bare: In r²SCAN charge +2 lies 0.46 eV lower, by its relaxation alone, once the defect has moved to a site nearby, which isn't counted here. Bare: In HSE06 these atoms have left their sites in the clean stack, by up to 1.8 Å: in charge +2 and +1, O73. The energies and levels of such a charge include that rearrangement. Bare: In HSE06's charge +2 and +1 the stack has rebonded well beyond the defect, and an atom over 5 Å away has moved by over 1 Å. Its energy and levels include that rearrangement. With the passivant: In HSE06 these atoms have left their sites in the clean stack, by up to 1.7 Å: in charge +1, O188. The energies and levels of such a charge include that rearrangement.", "HSE06": 5.72, "HISS": 6.6, "TASK": 5.37, "r²SCAN": 4.81}, {"member": "H", "note": "In HSE06 these two charges are never the lowest together. In HSE06's charge +3 the passivant has left the vacancy's neighbours, and bonds only to O191 and O81. That charge's energies and levels are those of the open vacancy with the passivant beside it. This site's other passivants may count from the higher form, so their energies needn't compare with these. Bare: In r²SCAN charge +2 lies 0.18 eV lower, by its relaxation alone, once the defect has moved to a site nearby, which isn't counted here. Bare: In HSE06 these atoms have left their sites in the clean stack, by up to 1.8 Å: in charge +2, +1 and 0, O73. The energies and levels of such a charge include that rearrangement. Bare: In HSE06's charge +2, +1 and 0 the stack has rebonded well beyond the defect, and an atom over 5 Å away has moved by over 1 Å. Its energy and levels include that rearrangement. With the passivant: In HSE06 these atoms have left their sites in the clean stack, by up to 2.9 Å: in charge +3, O73; in charge +1, H236 and O73. The energies and levels of such a charge include that rearrangement. With the passivant: In HSE06's charge +3 and +1 the stack has rebonded well beyond the defect, and an atom over 5 Å away has moved by over 1 Å. Its energy and levels include that rearrangement. With the passivant: In HSE06 the far atoms' potential fits the model of charge +3 poorly, so its correction is less sure. ", "HSE06": 5.34, "HISS": 5.95, "TASK": 5.52}], "agreement": {"margin": 0.05, "HISS against HSE06": {"on_each_member's_sign": {"agree": 3, "disagree": 0}, "on_each_pair's_order": {"agree": 3, "disagree": 0}, "mean_difference": 0.71, "mean_absolute_difference_as_percent_of_the_mean_size": 16.7, "mean_absolute_difference_in_changes_between_members_as_percent_of_their_mean_size": 6.7}, "TASK against HSE06": {"on_each_member's_sign": {"agree": 3, "disagree": 0}, "on_each_pair's_order": {"agree": 2, "disagree": 1}, "mean_difference": -0.36, "mean_absolute_difference_as_percent_of_the_mean_size": 11.3, "mean_absolute_difference_in_changes_between_members_as_percent_of_their_mean_size": 27.2}, "r²SCAN against HSE06": {"on_each_member's_sign": {"agree": 2, "disagree": 0}, "on_each_pair's_order": {"agree": 1, "disagree": 0}, "mean_difference": -0.895, "mean_absolute_difference_as_percent_of_the_mean_size": 24.1, "mean_absolute_difference_in_changes_between_members_as_percent_of_their_mean_size": 0.8}}}, {"quantity": "the level +1/−1 with the passivant, in eV over the valence edge of amorphous Al₂O₃", "methods_and_checks": ["Plane-wave PAW DFT, with waves that fade out about a cutoff of 510 eV and end at 561, the one k-point (¼, ¼, ¼) and 0.01 eV of Gaussian smearing. The meta-GGA r²SCAN and the screened hybrid HSE06 each relaxed all the atoms, at a fixed lattice. The learned potential PET-MAD proposed the forms. Each defect is in its lowest held charge, and a group such as OH is whole unless a note says otherwise. A layer's band edges are calculated apart, in the same functional on a k-mesh, and lined up by the potential at its inner atoms. They are the bulk material's, and lack a thin layer's confinement, though a monolayer's are those of the lone sheet. A crystal's have r²SCAN's shift from spin–orbit coupling, which nothing else has, and a glass's lie in the tails of its bands. Against 10 measured activation energies of H₂'s reaction with dangling bonds and of the H's loss, with zero-point terms, HSE06 was 0.35 eV off on average (16% of their size). That missed our marks, but beat predicting no change between like cases. The others' mean misses were: HISS 0.36 eV (17%), r²SCAN 0.39 eV (18%). At the Si and Ge of a channel, its barriers counted from H₂ in the gas were on average 0.33 eV too low (21%), and its energies to free an H atom 0.48 eV too high (18%). Some of the measured barriers count from H₂ dissolved in the oxide, which could move that first error by 0.1 eV (6%) either way. Those are all in Si, SiGe, SiC or SiO₂, and no other material's, passivant's or step's energy was checked. r²SCAN's anharmonic X–H stretches were on average 2.6% from 12 measured ones, some of them on free surfaces. That failed our check, as it did no better between like cases than predicting no change. Against 10 measured levels of dangling bonds at Si and SiC under SiO₂, HSE06 was 0.58 eV off on average (28% of the gap). That failed our check, as it did no better between like cases than predicting no change. On Si its +1/0 levels were on average 0.31 eV too low (28%), and its 0/−1 levels 0.13 eV too high (12%). On SiC those of a C adatom over a second-layer C, which may not be the measured centre, were 2.01 eV too high (62%). Against 46 measured levels of main-group defects in bulk crystals, placed in the middle of such stacks' channels, HSE06 gave a value for 43, and was 0.13 eV off on average (7% of the gap). That missed our marks, but beat predicting no change between like cases. Against 24 measured levels of transition metals placed likewise, HSE06 was 0.18 eV off on average (13% of the gap). That passed our check. Against 9 measured levels in insulators, which are less surely assigned, HSE06 gave a value for 7, and was 0.54 eV off on average (8% of the insulator's calculated gap), mostly too low. That missed our marks, but beat predicting no change between like cases. Against 36 measured valence offsets at insulators, HSE06 was 0.73 eV off on average (36% of their size), mostly too low. That missed our marks, but beat predicting no change between like cases. HSE06's isotropic hyperfine couplings were a median of 22% from 9 measured ones. That missed our marks, but beat predicting no change between like cases."], "members": [{"member": "F", "note": "Bare: In r²SCAN charge +2 lies 0.46 eV lower, by its relaxation alone, once the defect has moved to a site nearby, which isn't counted here. Bare: In HSE06 these atoms have left their sites in the clean stack, by up to 1.8 Å: in charge +2 and +1, O73. The energies and levels of such a charge include that rearrangement. Bare: In HSE06's charge +2 and +1 the stack has rebonded well beyond the defect, and an atom over 5 Å away has moved by over 1 Å. Its energy and levels include that rearrangement. With the passivant: In HSE06 these atoms have left their sites in the clean stack, by up to 1.7 Å: in charge +1, O188. The energies and levels of such a charge include that rearrangement.", "HSE06": 5.11, "HISS": 5.95, "TASK": 4.79, "r²SCAN": 4.27}, {"member": "H", "note": "In HSE06's charge +3 the passivant has left the vacancy's neighbours, and bonds only to O191 and O81. That charge's energies and levels are those of the open vacancy with the passivant beside it. This site's other passivants may count from the higher form, so their energies needn't compare with these. Bare: In r²SCAN charge +2 lies 0.18 eV lower, by its relaxation alone, once the defect has moved to a site nearby, which isn't counted here. Bare: In HSE06 these atoms have left their sites in the clean stack, by up to 1.8 Å: in charge +2, +1 and 0, O73. The energies and levels of such a charge include that rearrangement. Bare: In HSE06's charge +2, +1 and 0 the stack has rebonded well beyond the defect, and an atom over 5 Å away has moved by over 1 Å. Its energy and levels include that rearrangement. With the passivant: In HSE06 these atoms have left their sites in the clean stack, by up to 2.9 Å: in charge +3, O73; in charge +1, H236 and O73. The energies and levels of such a charge include that rearrangement. With the passivant: In HSE06's charge +3 and +1 the stack has rebonded well beyond the defect, and an atom over 5 Å away has moved by over 1 Å. Its energy and levels include that rearrangement. With the passivant: In HSE06 the far atoms' potential fits the model of charge +3 poorly, so its correction is less sure. ", "HSE06": 5.05, "HISS": 5.78, "TASK": 4.84}], "agreement": {"margin": 0.05, "HISS against HSE06": {"on_each_member's_sign": {"agree": 2, "disagree": 0}, "on_each_pair's_order": {"agree": 1, "disagree": 0}, "mean_difference": 0.785, "mean_absolute_difference_as_percent_of_the_mean_size": 15.5, "mean_absolute_difference_in_changes_between_members_as_percent_of_their_mean_size": 183.3}, "TASK against HSE06": {"on_each_member's_sign": {"agree": 2, "disagree": 0}, "on_each_pair's_order": {"agree": 0, "disagree": 0, "too_close_to_tell": 1}, "mean_difference": -0.265, "mean_absolute_difference_as_percent_of_the_mean_size": 5.2, "mean_absolute_difference_in_changes_between_members_as_percent_of_their_mean_size": 183.3}}}, {"quantity": "the level 0/−1 with the passivant, in eV over the valence edge of amorphous Al₂O₃", "methods_and_checks": ["Plane-wave PAW DFT, with waves that fade out about a cutoff of 510 eV and end at 561, the one k-point (¼, ¼, ¼) and 0.01 eV of Gaussian smearing. The meta-GGA r²SCAN and the screened hybrid HSE06 each relaxed all the atoms, at a fixed lattice. The learned potential PET-MAD proposed the forms. Each defect is in its lowest held charge, and a group such as OH is whole unless a note says otherwise. A layer's band edges are calculated apart, in the same functional on a k-mesh, and lined up by the potential at its inner atoms. They are the bulk material's, and lack a thin layer's confinement, though a monolayer's are those of the lone sheet. A crystal's have r²SCAN's shift from spin–orbit coupling, which nothing else has, and a glass's lie in the tails of its bands. Against 10 measured activation energies of H₂'s reaction with dangling bonds and of the H's loss, with zero-point terms, HSE06 was 0.35 eV off on average (16% of their size). That missed our marks, but beat predicting no change between like cases. The others' mean misses were: HISS 0.36 eV (17%), r²SCAN 0.39 eV (18%). At the Si and Ge of a channel, its barriers counted from H₂ in the gas were on average 0.33 eV too low (21%), and its energies to free an H atom 0.48 eV too high (18%). Some of the measured barriers count from H₂ dissolved in the oxide, which could move that first error by 0.1 eV (6%) either way. Those are all in Si, SiGe, SiC or SiO₂, and no other material's, passivant's or step's energy was checked. r²SCAN's anharmonic X–H stretches were on average 2.6% from 12 measured ones, some of them on free surfaces. That failed our check, as it did no better between like cases than predicting no change. Against 10 measured levels of dangling bonds at Si and SiC under SiO₂, HSE06 was 0.58 eV off on average (28% of the gap). That failed our check, as it did no better between like cases than predicting no change. On Si its +1/0 levels were on average 0.31 eV too low (28%), and its 0/−1 levels 0.13 eV too high (12%). On SiC those of a C adatom over a second-layer C, which may not be the measured centre, were 2.01 eV too high (62%). Against 46 measured levels of main-group defects in bulk crystals, placed in the middle of such stacks' channels, HSE06 gave a value for 43, and was 0.13 eV off on average (7% of the gap). That missed our marks, but beat predicting no change between like cases. Against 24 measured levels of transition metals placed likewise, HSE06 was 0.18 eV off on average (13% of the gap). That passed our check. Against 9 measured levels in insulators, which are less surely assigned, HSE06 gave a value for 7, and was 0.54 eV off on average (8% of the insulator's calculated gap), mostly too low. That missed our marks, but beat predicting no change between like cases. Against 36 measured valence offsets at insulators, HSE06 was 0.73 eV off on average (36% of their size), mostly too low. That missed our marks, but beat predicting no change between like cases. HSE06's isotropic hyperfine couplings were a median of 22% from 9 measured ones. That missed our marks, but beat predicting no change between like cases."], "members": [{"member": "F", "note": "In HSE06 these two charges are never the lowest together. Bare: In r²SCAN charge +2 lies 0.46 eV lower, by its relaxation alone, once the defect has moved to a site nearby, which isn't counted here. Bare: In HSE06 these atoms have left their sites in the clean stack, by up to 1.8 Å: in charge +2 and +1, O73. The energies and levels of such a charge include that rearrangement. Bare: In HSE06's charge +2 and +1 the stack has rebonded well beyond the defect, and an atom over 5 Å away has moved by over 1 Å. Its energy and levels include that rearrangement. With the passivant: In HSE06 these atoms have left their sites in the clean stack, by up to 1.7 Å: in charge +1, O188. The energies and levels of such a charge include that rearrangement.", "HSE06": 4.5, "HISS": 5.3, "TASK": 4.21, "r²SCAN": 3.73}, {"member": "H", "note": "In HSE06 these two charges are never the lowest together. In HSE06's charge +3 the passivant has left the vacancy's neighbours, and bonds only to O191 and O81. That charge's energies and levels are those of the open vacancy with the passivant beside it. This site's other passivants may count from the higher form, so their energies needn't compare with these. Bare: In r²SCAN charge +2 lies 0.18 eV lower, by its relaxation alone, once the defect has moved to a site nearby, which isn't counted here. Bare: In HSE06 these atoms have left their sites in the clean stack, by up to 1.8 Å: in charge +2, +1 and 0, O73. The energies and levels of such a charge include that rearrangement. Bare: In HSE06's charge +2, +1 and 0 the stack has rebonded well beyond the defect, and an atom over 5 Å away has moved by over 1 Å. Its energy and levels include that rearrangement. With the passivant: In HSE06 these atoms have left their sites in the clean stack, by up to 2.9 Å: in charge +3, O73; in charge +1, H236 and O73. The energies and levels of such a charge include that rearrangement. With the passivant: In HSE06's charge +3 and +1 the stack has rebonded well beyond the defect, and an atom over 5 Å away has moved by over 1 Å. Its energy and levels include that rearrangement. With the passivant: In HSE06 the far atoms' potential fits the model of charge +3 poorly, so its correction is less sure. ", "HSE06": 4.76, "HISS": 5.62, "TASK": 4.17}], "agreement": {"margin": 0.05, "HISS against HSE06": {"on_each_member's_sign": {"agree": 2, "disagree": 0}, "on_each_pair's_order": {"agree": 1, "disagree": 0}, "mean_difference": 0.83, "mean_absolute_difference_as_percent_of_the_mean_size": 17.9, "mean_absolute_difference_in_changes_between_members_as_percent_of_their_mean_size": 23.1}, "TASK against HSE06": {"on_each_member's_sign": {"agree": 2, "disagree": 0}, "on_each_pair's_order": {"agree": 0, "disagree": 0, "too_close_to_tell": 1}, "mean_difference": -0.44, "mean_absolute_difference_as_percent_of_the_mean_size": 9.5, "mean_absolute_difference_in_changes_between_members_as_percent_of_their_mean_size": 115.4}}}]}